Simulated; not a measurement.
{"formula": "TeO2", "space_group": "P2_12_12_1", "property": "orbital make-up of the electronic states", "method": {"name": "r²SCAN, with Löwdin's projections of the states", "program": "our DFT code", "known_error": "In our tests on 61 crystals, our DFT code and VASP agreed within 0.05 eV on a centre and 1 point on a share nine times in ten, but another choice of orbitals often changes a share by 10 to 60% of itself, and typically moves a centre by 0.1 eV, or by 0.3 for an early metal's d and 0.7 for a metal's p."}, "notes": ["Our DFT code projects the states on free atoms' orbitals, made orthogonal by Löwdin's method, and our own script averages over energy, so counts and shares are approximate.", "A shell's centre is the mean energy of the middle 80% of its filled states, over all its element's atoms, and its marks are the means around their 10% and 90% points. Its count includes its share of the bonds, so a formally empty shell has one too.", "What a shell has below the lowest energy that is counted, as in the 2s bands of N, O and F, is left out, so its count can be short.", "Energies are from the valence-band top, and states are counted down to −12 eV, or −17 for Te 5s. A shell may have gaps between its marks, so its centre is a mean and needn't be a level. Weight in a distant band can pull a mark far out, and the centre too.", "The shares of the highest filled and the lowest empty state are means over any states that are degenerate with them. Those within 0.3 eV can differ, since a flatter band nearby can outweigh that state.", "The rest of the states lies in shells that aren't named, such as most elements' outer s, or in no orbital, as between the atoms.", "These states are calculated without spin–orbit coupling, which would split Te 5p.", "The remaining notes are on the crystal's structure and ground state.", "The gap in r²SCAN is typically 20 to 30% too narrow, by our tests.", "With spin–orbit coupling a gap in r²SCAN is usually too narrow, so it needn't be nearer the real one than the gap without."], "structure": {"cell": {"a": 4.433, "b": 4.884, "c": 8.785}, "sites": [["Te", "4a", 0.1186, 0.0322, 0.3975], ["O", "4a", 0.1709, 0.2465, 0.2246], ["O", "4a", 0.2253, 0.3572, 0.5397]], "relaxed_in": "r²SCAN", "starting_structure": "a measured one from the Crystallography Open Database"}, "values": {"filled_shells": {"Te 5s": {"electrons_per_atom": 1.4, "centre_eV": -8.15, "lower_mark_eV": -11.3, "upper_mark_eV": -0.9}, "Te 5p": {"electrons_per_atom": 1.9, "centre_eV": -4.33, "lower_mark_eV": -7.1, "upper_mark_eV": -1.1}, "O 2p": {"electrons_per_atom": 5.0, "centre_eV": -2.77, "lower_mark_eV": -6.9, "upper_mark_eV": -0.8}}, "shares_within_0.3_eV_of_the_valence_band_top_percent": {"O 2p": 68, "Te 5p": 15, "Te 5s": 14, "the rest": 3}, "shares_within_0.3_eV_of_the_conduction_band_bottom_percent": {"Te 5p": 67, "O 2p": 13, "Te 5s": 1, "the rest": 18}, "shares_of_the_highest_filled_state_percent": {"O 2p": 68, "Te 5s": 16, "Te 5p": 13, "the rest": 3}, "shares_of_the_lowest_empty_state_percent": {"Te 5p": 68, "O 2p": 11, "Te 5s": 1, "the rest": 19}}, "ground_state": {"method": "r²SCAN", "program": "our DFT code", "energy_above_hull_meV_per_atom": 0, "magnetic_order": "none"}, "run_times": {"this_property": ["Our DFT code, r²SCAN single point with density of states (12 atoms, 90 k-points, 1,092-point k-mesh for the density of states): 41 s on 16 vCPUs (Intel Xeon)."]}}